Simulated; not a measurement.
{"formula": "RbTl2VCl5", "space_group": "Immm", "property": "band gap", "method": {"name": "HSE06, without phonons or spin–orbit coupling, but for the values that name the coupling", "program": "dft", "known_error": "In our tests on 44 magnetic insulators of 3d metals, HSE06 missed the measured gap, mostly an edge of absorption, by 0.7 eV on average, and was usually too wide."}, "notes": ["Whether the gap is direct is judged in the zone of the magnetic cell, which is twice as large as the crystal's primitive cell and folds its bands.", "Excitations within a partly filled d shell can absorb light far below this gap.", "That is with the moments along c, and is only an estimate, since a magnet's band edges may be other states in the two methods.", "The remaining notes are on the crystal's structure and ground state.", "r²SCAN+U+rVV10 can choose the wrong magnetic order, or give one to a crystal that really has none."], "values": {"band_gap_eV": 3.48, "gap_type": "indirect, but nearly direct", "least_direct_gap_eV": 3.51, "band_gap_with_spin_orbit_eV": 3.24, "sizes_of_the_largest_moments_within_atomic_spheres_μB": {"V": 2.45}}, "structure": {"cell": {"a": 4.845, "b": 7.178, "c": 15.029}, "sites": [["Rb", "2a", 0, 0, 0], ["Tl", "4j", 0.5, 0, 0.2936], ["V", "2c", 0.5, 0.5, 0], ["Cl", "2d", 0.5, 0, 0.5], ["Cl", "8l", 0, 0.2446, 0.3811]], "relaxed_in": "r²SCAN+U+rVV10 (U = 1 eV on V)", "starting_structure": "a calculated one from the Alexandria database"}, "ground_state": {"method": "r²SCAN+U+rVV10", "program": "dft", "energy_above_hull_meV_per_atom": 41, "band_gap_eV": 2.68, "band_gap_with_spin_orbit_eV": 2.45, "magnetic_order": "antiferromagnetic"}, "notes_on_the_results": {"notes": ["The gap with spin–orbit coupling is HSE06's, less the 0.24 eV that the coupling takes from the gap in r²SCAN+U+rVV10 on this structure."]}, "run_times": {"this_property": ["HSE06 single point with band energies (18 atoms, 15 k-points, bands at 7 k-points, spin-polarised): 64 s on 16 vCPUs (Intel Xeon)."]}}